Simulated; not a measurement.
{"formula": "InAl3As4", "space_group": "P-43m", "property": "a dopant's or impurity's charge states, levels and formation energy", "of": {"defect": "interstitial O"}, "series": ["Guests between the atoms in InAl3As4 (P-43m)", "O between the atoms in different crystals"], "results": {"r²SCAN": {"method": {"name": "r²SCAN supercell at one k-point, searched from several starting structures in PBEsol, with more supplied afterwards, corrected for its size, and set against HSE06's band edges, with the energies of the states that are stable or nearly so from a larger supercell of 96 atoms", "program": "VASP 6.6.1 for the supercells and the alignment of the band edges, and our DFT code for the host's permittivities, gap in HSE06 and competing phases, with our own scripts for the search, the relaxations and the size correction", "known_error": "As it's run here, against 10 measured levels of interstitials (all in Si or Ge), this method was 0.08 eV off on average, or 7% of the gap (18% at worst), where guessing mid-gap is 27% off. Any that it didn't find in the gap (2) count as at its edge. That passed our mark. The tests of the method as it's run here weren't blind: the calculation, and our rules for which values count, were refined after results on those cases had been seen, though nothing was fitted to them. Formation energies were checked only for 8 interstitial 3d metals in Si, and were 0.43 eV (16%) from measured ones on average, and mostly too low.", "formation_energies": "They are VASP's, all raised by 0.12 eV, which is our DFT code's difference from it on single points at a charge of −2, each with its own elements. That is because VASP's PAW files here are lighter."}, "values": {"host_band_gap_in_HSE06_eV": 2.15, "stable_charges": [2, 0, -2], "further_charges_may_be_stable": true, "transition_levels": [{"charges": "+2/0", "above_valence_band_eV": 0.15, "below_conduction_band_eV": 2.0}, {"charges": "0/-2", "above_valence_band_eV": 0.91, "below_conduction_band_eV": 1.24}], "formation_energy_with_fermi_level_at_valence_band_top_eV": {"+2": 2.85, "0": 3.15, "-2": 4.97}, "formation_energy_with_fermi_level_in_mid_gap_eV": 2.82, "growth_for_these_energies": {"favours_the_defect": "most", "chemical_potentials_from_elements_at_0_K_eV": {"O": -4.68}, "in_equilibrium_with": ["the phases into which the crystal would decompose, in its place", "elemental As", "solid AlAs from the Materials Project", "solid Al₂O₃ from the Materials Project"]}}, "bader_charges": {"method": "Bader's partition of r²SCAN's density in our DFT code, on VASP's structures and spins, in units of e. They are usually much smaller than formal charges.", "by_the_cell's_charge": {"+2": {"guest": -1.81, "nearest_neighbours": [{"element": "Al", "count": 3, "mean_charge": 2.18, "in_the_perfect_crystal": 2.09}]}, "0": {"guest": -1.46, "nearest_neighbours": [{"element": "Al", "count": 1, "mean_charge": 2.27, "in_the_perfect_crystal": 2.09}, {"element": "As", "count": 1, "mean_charge": -0.55, "in_the_perfect_crystal": -1.78}]}, "−2": {"guest": -1.76, "nearest_neighbours": [{"element": "Al", "count": 3, "mean_charge": 2.19, "in_the_perfect_crystal": 2.09}]}}}, "second_code": {"method": "Our DFT code repeated the stable states in r²SCAN as single points on VASP's structures and spins, with its own PAW files and its own energies of the elements. It then searched each for a lower electronic state, with the spin free and the atoms held. The structures, the band edges, any change in a larger supercell and any hydrogen-like estimate are taken from the first calculation, so those aren't checked.", "levels_above_valence_band": {"(+2/0)": {"VASP_eV": 0.15, "dft_eV": 0.16, "difference_as_percent_of_the_gap": 0.2}, "(0/−2)": {"VASP_eV": 0.91, "dft_eV": 0.92, "difference_as_percent_of_the_gap": 0.5}}, "formation_energy_from_the_elements_in_mid_gap": {"VASP_eV": -1.99, "dft_eV": -1.86, "difference_as_percent": 6.3}, "search_by_charge": {"+2": "It found no state more than 0.05 eV lower.", "0": "It found no state more than 0.05 eV lower.", "−2": "It found no state more than 0.05 eV lower."}}}, "HSE06": {"method": {"name": "HSE06 supercell at one k-point, with the atoms relaxed from where r²SCAN left them after a search in PBEsol, and from the structures that were supplied afterwards, and corrected for its size, with r²SCAN's changes of energy in a larger supercell of 96 atoms", "program": "Our DFT code, after the semilocal runs in VASP 6.6.1, with our own scripts for the search, the relaxations and the size correction", "known_error": "As it's run here, against 9 measured levels of interstitials (all in Si or Ge), this method was 0.13 eV off on average, or 12% of the gap (28% at worst), where guessing mid-gap is 26% off. Any that it didn't find in the gap (2) count as at its edge. That missed our pass mark, since it lacked over a fifth of the levels. It gave no value for 1 more. The tests of the method as it's run here weren't blind: the calculation, and our rules for which values count, were refined after results on those cases had been seen, though nothing was fitted to them."}, "values": {"host_band_gap_eV": 2.15, "stable_charges": [2, 0, -2], "transition_levels": [{"charges": "+2/0", "above_valence_band_eV": 0.17, "below_conduction_band_eV": 1.99}, {"charges": "0/-2", "above_valence_band_eV": 0.98, "below_conduction_band_eV": 1.17}]}}, "DD-RSH-CAM": {"method": {"name": "DD-RSH-CAM supercell at one k-point, with the atoms relaxed from where r²SCAN left them after a search in PBEsol, and from the structures that were supplied afterwards, and corrected for its size, with r²SCAN's changes of energy in a larger supercell of 96 atoms", "program": "Our DFT code, after the semilocal runs in VASP 6.6.1, with our own scripts for the search, the relaxations and the size correction", "known_error": "As it's run here, against 9 measured levels of interstitials (all in Si or Ge), this method was 0.23 eV off on average, or 20% of the gap (54% at worst), and mostly too high, where guessing mid-gap is 26% off. Any that it didn't find in the gap (2) count as at its edge. That missed our pass mark, since it lacked over a fifth of the levels. It gave no value for 1 more. The tests of the method as it's run here weren't blind: the calculation, and our rules for which values count, were refined after results on those cases had been seen, though nothing was fitted to them."}, "values": {"host_band_gap_eV": 2.26, "stable_charges": [2, 0, -2], "transition_levels": [{"charges": "+2/0", "above_valence_band_eV": 0.23, "below_conduction_band_eV": 2.03}, {"charges": "0/-2", "above_valence_band_eV": 1.03, "below_conduction_band_eV": 1.22}]}}}, "agreement": "The functionals r²SCAN, HSE06 and DD-RSH-CAM agree that this defect can turn positive (a donor level) or negative (an acceptor level), and that it is stable at a charge of +2, 0 and −2. A level counts here however deep it is, and needn't dope the crystal. Further charges may be stable in r²SCAN. Of the levels that can be compared, (0/−2) differs most: r²SCAN, HSE06 and DD-RSH-CAM put it 42%, 46% and 46% of the way up their gaps, and differ by 4% of the gap. These results aren't independent: they share the structures that were supplied, the hybrids otherwise start from r²SCAN's structures and spins, or from each other's, and try no other charge, and r²SCAN takes HSE06's band edges.", "formation_energy_from_the_elements_in_mid_gap": {"about": "The guest comes from its element at 0 K, and any atom that it replaces returns to its own, so no compound limits their chemical potentials. The Fermi level is in the middle of HSE06's gap, and each method has its own lowest charge there. The elements have r²SCAN's structures and magnetic orders in each method, but for weak moments and moves worth under 0.05 eV, and any change that r²SCAN found in a larger supercell is added in each. Unless it's noted otherwise, the r²SCAN and rev-vdW-DF2 values are VASP's, shifted by our DFT code's difference from it on single points in r²SCAN. The HSE06 value comes from the same code and supercells as its levels, with no dispersion forces. The rev-vdW-DF2 value comes from single points in VASP on r²SCAN's structures and spins, at each charge within 0.5 eV of the lowest in r²SCAN. HSE06's and rev-vdW-DF2's formation energies haven't been checked against measurements.", "r²SCAN": {"program": "VASP, shifted towards our DFT code", "charge": -2, "energy_eV": -1.86}, "HSE06": {"program": "our DFT code", "charge": -2, "energy_eV": -1.59, "by_charge_with_fermi_level_at_valence_band_top_eV": {"+2": -1.74, "0": -1.41, "−2": 0.56}}, "rev-vdW-DF2": {"program": "VASP, shifted towards our DFT code", "charge": -2, "energy_eV": -2.04}, "agreement": {"on_the_sign": "they agree", "spread_eV": 0.45, "spread_as_percent_of_the_mean_size": 25}}, "explaining_quantities": {"about": "These are for the first supercell, and the charges that came out stable, except those whose energy is only an estimate. Each functional relaxes from the last one's structure, and stops once it's predicted to gain under 8 meV more (16 in r²SCAN, after its first step), so distances may be a few hundredths of an Å off its own minimum, or still the last one's. One k-point can split bonds that should be equal, by as much as 6% for a soft centre in a narrow gap, and so a splitting of that size doesn't show a real distortion. A guest's move off its site may be false too. Orbitals are Kohn–Sham ones at the supercell's one k-point, which misses the band edges, and count from that functional's own valence-band top with no correction for the cell's charge, so they aren't transition levels. The nearest atoms needn't all be bonded.", "host_band_edges_on_r²SCAN's_structure_with_the_mean_potentials_aligned": {"r²SCAN": {"valence_band_top_eV": 0.0, "conduction_band_bottom_eV": 1.87}, "HSE06": {"valence_band_top_eV": -0.21, "conduction_band_bottom_eV": 1.94}}, "host_static_permittivity_in_r²SCAN_principal_values": [11.2, 11.2, 11.2], "r²SCAN": {"moments_and_shares": "within VASP's atomic spheres", "by_charge": {"+2": {"nearest_atoms_Å": {"Al": [1.82, 1.9, 1.9], "As": [3.28]}, "largest_move_of_a_host_atom_Å": 2.48, "the_cell's_moment_μB": 0, "highest_filled_orbital": {"eV": -0.51, "percent_on_the_guest": 1}, "lowest_empty_orbital": {"eV": 1.45, "percent_on_the_guest": 4}}, "0": {"nearest_atoms_Å": {"Al": [1.7], "As": [1.78, 3.13], "In": [2.98]}, "largest_move_of_a_host_atom_Å": 0.58, "the_cell's_moment_μB": 0, "highest_filled_orbital": {"eV": -0.27, "percent_on_the_guest": 14}, "lowest_empty_orbital": {"eV": 2.23, "percent_on_the_guest": 1}}, "-2": {"nearest_atoms_Å": {"Al": [1.86, 1.86, 1.86], "In": [2.84]}, "largest_move_of_a_host_atom_Å": 0.57, "the_cell's_moment_μB": 0, "highest_filled_orbital": {"eV": -0.16, "percent_on_the_guest": 2}, "lowest_empty_orbital": {"eV": 2.35, "percent_on_the_guest": 0}}}}, "HSE06": {"moments_and_shares": "Hirshfeld's and Voronoi's, in our DFT code", "by_charge": {"+2": {"nearest_atoms_Å": {"Al": [1.82, 1.9, 1.9], "As": [3.29]}, "largest_move_of_a_host_atom_Å": 2.48, "the_cell's_moment_μB": 0, "highest_filled_orbital": {"eV": -0.55, "percent_on_the_guest": 0}, "lowest_empty_orbital": {"eV": 1.87, "percent_on_the_guest": 5}}, "0": {"nearest_atoms_Å": {"Al": [1.7], "As": [1.77, 3.13], "In": [2.99]}, "largest_move_of_a_host_atom_Å": 0.57, "the_cell's_moment_μB": 0, "highest_filled_orbital": {"eV": -0.36, "percent_on_the_guest": 7}, "lowest_empty_orbital": {"eV": 2.54, "percent_on_the_guest": 1}}, "-2": {"nearest_atoms_Å": {"Al": [1.86, 1.86, 1.86], "In": [2.84]}, "largest_move_of_a_host_atom_Å": 0.58, "the_cell's_moment_μB": 0, "highest_filled_orbital": {"eV": -0.24, "percent_on_the_guest": 1}, "lowest_empty_orbital": {"eV": 2.64, "percent_on_the_guest": 1}}}}, "DD-RSH-CAM": {"moments_and_shares": "Hirshfeld's and Voronoi's, in our DFT code", "by_charge": {"+2": {"nearest_atoms_Å": {"Al": [1.82, 1.89, 1.89], "As": [3.29]}, "largest_move_of_a_host_atom_Å": 2.49, "the_cell's_moment_μB": 0, "highest_filled_orbital": {"eV": -0.55, "percent_on_the_guest": 0}, "lowest_empty_orbital": {"eV": 1.96, "percent_on_the_guest": 5}}, "0": {"nearest_atoms_Å": {"Al": [1.67], "As": [1.73, 3.13], "In": [3.0]}, "largest_move_of_a_host_atom_Å": 0.53, "the_cell's_moment_μB": 0, "highest_filled_orbital": {"eV": -0.37, "percent_on_the_guest": 6}, "lowest_empty_orbital": {"eV": 2.63, "percent_on_the_guest": 1}}, "-2": {"nearest_atoms_Å": {"Al": [1.84, 1.84, 1.85], "In": [2.83]}, "largest_move_of_a_host_atom_Å": 0.59, "the_cell's_moment_μB": 0, "highest_filled_orbital": {"eV": -0.22, "percent_on_the_guest": 1}, "lowest_empty_orbital": {"eV": 2.73, "percent_on_the_guest": 1}}}}}, "structure": {"host": {"relaxed_in": "r²SCAN", "relaxed_by": "our DFT code", "cell": {"a": 5.781}, "sites": [["In", "1a", 0, 0, 0], ["Al", "3c", 0, 0.5, 0.5], ["As", "4e", 0.2605, 0.2605, 0.2605]], "starting_structure": "an ordered model of a disordered alloy, made by putting other elements into a structure from the Materials Project or the Crystallography Open Database and relaxing it with the learned potential PET-OMat"}, "defect_in_r²SCAN": {"supercell_vectors_Å": [[-5.781, -5.781, 5.781], [-5.781, 5.781, 5.781], [-5.781, 0.0, -11.561]], "the_16_nearest_atoms_from_the_guest_by_charge_Å": {"+2": [["Al", -1.11, 0.95, 1.09], ["Al", 1.45, -0.66, 1.04], ["Al", -1.05, -0.65, -1.45], ["As", -0.55, 3.2, 0.51], ["As", 0.11, -1.92, 2.67], ["As", -2.67, -1.92, -0.12], ["As", 0.17, -1.9, -3.14], ["In", 1.68, 2.8, -1.7], ["As", 3.15, -1.92, -0.17], ["Al", -1.31, -3.4, 1.3], ["As", -2.74, 0.54, 2.77], ["As", 2.97, 0.81, 2.48], ["As", -2.5, 0.82, -2.97], ["In", 1.71, -3.41, -1.71], ["As", 3.0, 0.96, -3.05], ["Al", -4.26, -0.6, 1.21]], "0": [["Al", -1.22, -1.0, -0.64], ["As", 0.65, 0.88, 1.4], ["In", 1.97, 2.2, -0.41], ["As", 0.26, -2.35, -2.05], ["As", -2.55, 0.52, -2.02], ["Al", 1.92, -0.85, 2.58], ["As", -2.48, -2.25, 1.08], ["Al", -1.12, 2.15, 2.56], ["Al", 1.78, -0.86, -3.29], ["As", 3.3, 0.54, -1.91], ["Al", -1.08, 2.02, -3.29], ["As", 0.31, 3.54, -1.91], ["As", 3.3, -2.22, 1.07], ["In", 1.77, -3.72, -0.44], ["As", 0.3, -2.22, 3.84], ["As", -2.48, 3.56, 1.08]], "-2": [["Al", 1.22, 1.0, 0.98], ["Al", -0.98, 1.01, -1.22], ["Al", -1.0, -1.21, 1.0], ["In", 1.65, -1.62, -1.64], ["As", 0.11, -0.09, 2.89], ["As", -2.9, -0.09, -0.12], ["As", 0.14, 2.91, -0.14], ["As", 0.13, -3.14, -0.14], ["As", 0.15, -0.09, -3.15], ["As", 3.16, -0.1, -0.14], ["As", -2.62, 2.65, 2.62], ["Al", -1.28, 4.25, 1.29], ["Al", -4.25, 1.33, 1.29], ["Al", -1.28, 1.34, 4.25], ["As", -2.54, -3.0, 2.53], ["As", -2.55, 2.56, -3.02]]}}}, "notes": {"on all the methods": ["Charges from +2 to −2 were calculated, in a supercell of 48 atoms whose images lie 10.0 Å apart. There, at one mean-value k-point, away from Γ, VASP relaxed 133 defect structures with PBEsol, and then, with r²SCAN, the best at each charge that the defect held. A relaxation stops, often at its first step in the second functional, once it is predicted to gain under 4 meV more in the first or 8 meV in the second (16 after its first step), and that gain is counted. One that runs out of steps may have up to 50 meV left. The size correction (after Kumagai and Oba) uses a static permittivity of 11.2. Of the structures in PBEsol, 96 began from random places, at charges of +2, +1, 0 and −2, and seven of these came to no usable end. An earlier best structure at each such charge was also relaxed further in PBEsol, towards a tolerance of 0.2 meV. Where PBEsol left other forms near the best there, the lowest few were relaxed in r²SCAN too. Last, four in PBEsol began from the best structure of a nearby charge. That stage, with its finds carried to nearby charges, lowered the first supercell's own state by 0.21 eV at +2. Since the first supercell's size can decide between close structures, two more of them, at a charge of 0, were relaxed in r²SCAN in a larger one too. No clearly lower state came of that. After all that, one more structure was supplied, since other runs of ours suggested a lower state or a further stable charge. At +2 there was one that we had reached by relaxations, at this charge or others, from a starting structure with the guest in a host atom's place and that atom beside it. That one was relaxed in r²SCAN in the first supercell and, if it was sound there, in the larger one, which decides. That lowered r²SCAN's own state by 0.37 eV at +2. Each form that we had reached so was also tried in PBEsol at any nearby charge where it seemed promising, and only the best were supplied.", "That near the valence-band top, and at so high a charge, (+2/0) may not lie in the gap at all, given the error of the correction for the cell's size.", "But for what was supplied, only its likeliest places and some random ones were calculated, so a lower one may have been missed.", "A guest that takes a host atom's site, and leaves that atom between the others, can count as this defect too, but the search often misses such forms. The values aren't compared with those of the two as separate defects, which may cost less.", "At a charge of +2 it has pushed one As so far that it may have taken that atom's site, and left that atom as the interstitial. The two may then cost less apart.", "Only the nearest neighbours are listed, so longer bonds may be left out.", "Every value leaves out spin–orbit coupling, which in r²SCAN narrows the host's gap by 0.10 eV (5%).", "The host was relaxed with its symmetry kept. On a coarser k-mesh that both codes took, VASP's gap with the supercell's PAW files differs from our DFT code's in HSE06 by +0.001 eV (+0.0%), and in DD-RSH-CAM by +0.015 eV (+0.7%).", "DD-RSH-CAM's share of exact exchange comes from the electronic permittivity in r²SCAN, and wasn't made self-consistent. Fitted to the screening in the random-phase approximation on r²SCAN's bands, its inverse range is 1.19 Å⁻¹.", "The search can still miss a lower structure. In 91 settled defects of a random sample, twelve further random starting structures at each charge that they held lowered the least energy at some Fermi level by over 0.1 eV in 11, in r²SCAN's first supercell. The median of those falls was 0.4 eV (17% of the gap), and the largest 1.9 eV. Counting unstable charges too, 27 of 424 states fell by over 0.1 eV. This record's search had one more round than was tested there, and how often that still misses a structure wasn't measured.", "At a charge of +2, the search's last stage replaced its earlier state, for a gain of under 0.5 eV. That earlier state could still be the lower in a larger supercell or a hybrid.", "To scale any error here, 0.1 eV is 4.6% of this crystal's gap in HSE06. The tests and other runs of ours that the methods' notes cite mostly used earlier builds of the programs."], "on r²SCAN": ["Aligned by the mean electrostatic potential, HSE06's valence-band top lies 0.21 eV below r²SCAN's, and its conduction-band bottom 0.07 eV above r²SCAN's, whose gap is 1.87 eV with the supercell's settings. Unless it is said below, a deep level stays put while those edges move, so its depth changes by that edge's shift.", "With r²SCAN, VASP also relaxed the states that are stable or nearly so in a larger supercell, of 96 atoms whose images lie 14.2 Å apart, and corrected them likewise. That changed their energies by −0.15 eV at +2, +0.05 eV at 0 and +0.05 eV at −2. The results include those changes, while the structures are the first cell's. Any other charge takes the change of the nearest one that was repeated. Counting from the valence-band top, the first cell alone gave (+2/0) at 0.05 eV; (0/−2) at 0.91 eV. A still larger cell might move (+2/0) by up to as much again, either way.", "The level (+2/0) takes more than one electron at once, and there the charge +1 lies at most 0.15 eV higher (which is what a free hole adds to the charge of 0), so the size of any negative U isn't known. The level (0/−2) takes more than one electron at once (negative U), and there the charge −1 lies 0.71 eV higher with its hole self-trapped (and its self-interaction taken out).", "At a charge of −2, it has 3 Al at 1.86 Å. At a charge of 0, it has 1 Al at 1.70 Å and 1 As at 1.78 Å. At a charge of +2, it has 3 Al at 1.82 to 1.90 Å, and one As atom has moved 2.5 Å away from it, and two As have formed a bond of 2.44 Å.", "These energies put the crystal 11 meV per atom above its competing phases of other formulas, which is within the functional's error, so it is taken as level with them, which narrows the chemical potentials' range or fixes them. From its element at 0 K, whatever else that would form, it costs 4.68 eV less.", "These further numbers aren't settled. The distortion that traps the hole costs 0.61 eV, so that its light would peak at 1.34 eV.", "With the Fermi level at the valence-band top, the formation energy is 4.76 eV at a charge of −1. By these runs that charge is never stable.", "O₂ is taken as no richer than at 1000 K and 1 bar, and all else is at 0 K.", "The level (+2/0) lies inside r²SCAN's own valence band, and would leave the gap if it moved with that edge to HSE06's.", "The chemical potentials rest on energies at 0 K in r²SCAN, by our DFT code, of the elements, the host and any competing phases, each relaxed within its symmetry and searched for lower magnetic states in small cells. Those phases were picked from lists of known and predicted crystals by earlier calculations and learned potentials' estimates, so one may have been missed. Unmeasured cells that seem to be only the host with a little of the guest weren't counted."], "on HSE06": ["Our DFT code then relaxed the perfect cell and six of the defect's structures in HSE06, on the same lattice. The perfect cell's atoms hardly moved. The valence-band top and the gap of 2.15 eV are HSE06's by our DFT code for the crystal's own cell, whose atoms were relaxed likewise, but on a k-mesh and with its symmetry kept. That hardly changed the gap.", "At each structure's end our DFT code searched for a lower electronic state, with the net spin free. The atoms were held in that search, so it can miss a state that is lower only once they have moved. For the states that count it found none more than 0.03 eV lower.", "Last, this hybrid relaxed the defect straight from each supplied structure. At +2 that gave the state that counts, whose gain on relaxing is from there.", "With r²SCAN, VASP also relaxed the states that are stable or nearly so in a larger supercell, of 96 atoms whose images lie 14.2 Å apart, and corrected them likewise. That changed their energies by −0.15 eV at +2, +0.05 eV at 0 and +0.05 eV at −2. HSE06 wasn't run in that cell, and its energies at those charges are given the same changes. A still larger cell might move a level by up to as much again, either way. Any other charge takes the change of the nearest one that was repeated.", "As the Fermi level rises through the gap, the defect's charge goes from +2 to 0, then −2. (+2/0) lies 0.17 eV above the valence-band top and 1.99 eV below the conduction-band bottom. It takes more than one electron at once (negative U), and there the charge +1 lies 0.29 eV higher. (0/−2) lies 0.98 eV above the valence-band top and 1.17 eV below the conduction-band bottom. It takes more than one electron at once (negative U), and there the charge −1 lies 0.66 eV higher.", "Counting from the valence-band top, the study from r²SCAN's energies, in the same gap, has (+2/0) at 0.15 eV; (0/−2) at 0.91 eV.", "At a charge of −2, it has 3 Al at 1.86 Å. At a charge of 0, it has 1 Al at 1.70 Å and 1 As at 1.77 Å. At a charge of +2, it has 3 Al at 1.82 to 1.90 Å, and one As atom has moved 2.5 Å away from it, and two As have formed a bond of 2.44 Å.", "The defect's own relaxation in HSE06 gained 0.01 eV at +2, 0.03 eV at +1, 0.01 eV at 0, 0.32 eV at −1 and 0.01 eV at −2.", "The following capture's numbers are only for information, and aren't settled, since one of its two states isn't counted as stable. At a charge of +2 the defect can capture an electron from the conduction-band bottom, which frees 1.70 eV. The atoms then rearrange, by 23.4 amu^½ Å in mass-weighted distance, and give 1.09 eV to phonons, so the emission peaks at 0.61 eV. Of that relaxation, 0.06 eV is the correction for the cell's size, mostly for the ions' polarisation beyond it. The motion and its forces are only those within the cell. An atom moves by 1.5 Å or more, even to the nearest copy of the final structure. Any error in HSE06's gap passes into these energies. So this capture's relaxation may include a step from one well to another, which one pair of parabolas doesn't describe, and no phonon energy, Huang–Rhys factor, barrier or width is given. This capture is at the level (+2/+1), 0.45 eV above the valence-band top and 1.70 eV below the conduction-band bottom. That isn't among the levels above, since the state at a charge of +1 misses being stable by 0.29 eV where it comes nearest. In that state, with one unpaired electron and 49% of the atoms' spin on two As, it has 1 Al at 1.72 Å and 1 As at 1.75 Å."], "on DD-RSH-CAM": ["Our DFT code then relaxed the perfect cell and six of the defect's structures in DD-RSH-CAM, on the same lattice. The perfect cell's atoms hardly moved. The valence-band top and the gap of 2.26 eV are DD-RSH-CAM's by our DFT code for the crystal's own cell, whose atoms were relaxed likewise, but on a k-mesh and with its symmetry kept. That hardly changed the gap. DD-RSH-CAM's share of exact exchange falls from 100% at short range to 11% at long range, which is the inverse of the crystal's electronic permittivity, and is half way between at 0.4 Å.", "At each structure's end our DFT code searched for a lower electronic state, with the net spin free. The atoms were held in that search, so it can miss a state that is lower only once they have moved. For the states that count it found none more than 0.03 eV lower.", "Last, this hybrid relaxed the defect straight from each supplied structure. At +2 that gave the state that counts, whose gain on relaxing is from there.", "With r²SCAN, VASP also relaxed the states that are stable or nearly so in a larger supercell, of 96 atoms whose images lie 14.2 Å apart, and corrected them likewise. That changed their energies by −0.15 eV at +2, +0.05 eV at 0 and +0.05 eV at −2. DD-RSH-CAM wasn't run in that cell, and its energies at those charges are given the same changes. A still larger cell might move a level by up to as much again, either way. Any other charge takes the change of the nearest one that was repeated.", "As the Fermi level rises through the gap, the defect's charge goes from +2 to 0, then −2. (+2/0) lies 0.23 eV above the valence-band top and 2.03 eV below the conduction-band bottom. It takes more than one electron at once (negative U), and there the charge +1 lies 0.29 eV higher. (0/−2) lies 1.03 eV above the valence-band top and 1.22 eV below the conduction-band bottom. It takes more than one electron at once (negative U), and there the charge −1 lies 0.62 eV higher.", "Counting from the valence-band top, the study from r²SCAN's energies, in HSE06's gap of 2.2 eV, has (+2/0) at 0.15 eV; (0/−2) at 0.91 eV. That puts (+2/0) 2.00 eV and (0/−2) 1.24 eV below HSE06's conduction-band bottom.", "At a charge of −2, it has 3 Al at 1.84 Å. At a charge of 0, it has 1 Al at 1.67 Å and 1 As at 1.73 Å. At a charge of +2, it has 3 Al at 1.82 to 1.89 Å, and one As atom has moved 2.5 Å away from it, and two As have formed a bond of 2.43 Å.", "The defect's own relaxation in DD-RSH-CAM gained 0.02 eV at +2, 0.06 eV at +1, 0.04 eV at 0, 0.41 eV at −1 and 0.03 eV at −2.", "The following capture's numbers are only for information, and aren't settled, since one of its two states isn't counted as stable. At a charge of +2 the defect can capture an electron from the conduction-band bottom, which frees 1.74 eV. The atoms then rearrange, by 23.5 amu^½ Å in mass-weighted distance, and give 1.04 eV to phonons, so the emission peaks at 0.69 eV. Of that relaxation, 0.06 eV is the correction for the cell's size, mostly for the ions' polarisation beyond it. The motion and its forces are only those within the cell. An atom moves by 1.5 Å or more, even to the nearest copy of the final structure. Any error in DD-RSH-CAM's gap passes into these energies. So this capture's relaxation may include a step from one well to another, which one pair of parabolas doesn't describe, and no phonon energy, Huang–Rhys factor, barrier or width is given. This capture is at the level (+2/+1), 0.52 eV above the valence-band top and 1.74 eV below the conduction-band bottom. That isn't among the levels above, since the state at a charge of +1 misses being stable by 0.29 eV where it comes nearest. In that state, with one unpaired electron and 48% of the atoms' spin on two As, it has 1 Al at 1.71 Å and 1 As at 1.72 Å."]}, "run_times": ["HSE06 single point, with a search for lower states, in our DFT code (48 atoms): 222 s on 8 vCPUs (AMD EPYC).", "HSE06 relaxation, with a search for lower states, in our DFT code, 7 runs (48 to 49 atoms): 173 to 5,344 s each on 8 vCPUs (AMD EPYC, Intel Xeon).", "HSE06 band edges of the host in our DFT code, 2 runs (8 atoms): 11 to 12 s each on 16 vCPUs (AMD EPYC).", "HSE06 relaxation of the host's own cell in our DFT code (8 atoms): 13 s on 8 vCPUs (AMD EPYC).", "DD-RSH-CAM single point, with a search for lower states, in our DFT code (48 atoms): 309 s on 8 vCPUs (AMD EPYC).", "DD-RSH-CAM relaxation, with a search for lower states, in our DFT code, 6 runs (48 to 49 atoms): 170 to 4,734 s each on 8 vCPUs (Intel Xeon).", "DD-RSH-CAM band edges of the host in our DFT code, 2 runs (8 atoms): 15 to 16 s each on 16 vCPUs (AMD EPYC).", "DD-RSH-CAM relaxation of the host's own cell in our DFT code (8 atoms): 19 s on 8 vCPUs (AMD EPYC).", "HSE06 relaxation, with a search for lower states, in our DFT code, 2 runs (49 atoms): 15 to 28 s each on one H100.", "HSE06 single point, with a search for lower states, in our DFT code (49 atoms): 16 s on one H100.", "DD-RSH-CAM relaxation, with a search for lower states, in our DFT code, 2 runs (49 atoms): 20 to 36 s each on one H100.", "DD-RSH-CAM single point, with a search for lower states, in our DFT code (49 atoms): 23 s on one H100.", "HSE06 single point of a reference in our DFT code (2 atoms): 10 s on 8 vCPUs (AMD EPYC).", "r²SCAN single point, with a search for lower states, in our DFT code, 4 runs (48 to 49 atoms): 39 to 76 s each on 8 vCPUs (AMD EPYC, AMD EPYC 9755, Intel Xeon).", "r²SCAN single point of a reference in our DFT code (2 atoms): 9 s on 8 vCPUs (AMD EPYC)."]}